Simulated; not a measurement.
{"formula": "In2Sn2S5", "space_group": "C2/m", "property": "Mössbauer parameters", "of": {"nucleus": "119Sn"}, "method": {"name": "r²SCAN+rVV10", "program": "dft", "known_error": "In our tests its isomer shifts missed 27 measured ones by 0.12 mm/s on average, and its splittings were typically a quarter off, and too large for tin(II)."}, "notes": ["The parameters are for atoms at rest. Velocities are for the γ ray of 23.87 keV. The splitting has the sign of eQVzz, for the excited level's tabulated quadrupole moment Q of −132 mb (Stone, IAEA, INDC(NDS)-0833, 2021).", "The isomer shift is against CaSnO₃ or SnO₂, from the density at the nucleus by a straight line that is fitted to the measured shifts of 27 sites. How well it ranks similar crystals hasn't been tested.", "Spin–orbit coupling is left out, which can move the gradients at and beside In and Sn. In our tests it moved some heavy elements' by next to nothing, and Bi's in Bi₂Se₃ by over half."], "caution": "The crystal's structure or ground state is in some doubt; see the notes after the results.", "values": {"sites": {"Sn": {"isomer_shift_mm_per_s": 3.68, "quadrupole_splitting_mm_per_s": 0.39, "Vzz_1e21_V_per_m2": -4.73, "asymmetry": 0.13, "Vzz_axis": "at 25° to its shortest bond (to S)"}}}, "structure": {"cell": {"a": 13.94, "b": 3.985, "c": 10.263, "beta": 118.98}, "sites": [["In", "4i", 0.2236, 0, 0.6184], ["Sn", "4i", 0.4136, 0, 0.0979], ["S", "2a", 0, 0, 0], ["S", "4i", 0.2239, 0, 0.8496], ["S", "4i", 0.3749, 0, 0.5474]], "relaxed_in": "r²SCAN+rVV10", "starting_structure": "a calculated one from the Alexandria database"}, "ground_state": {"method": "r²SCAN+rVV10", "program": "dft", "energy_above_hull_meV_per_atom": 149, "magnetic_order": "none"}, "notes_on_the_results": {"notes": ["By Löwdin's projections, Sn's valence shell holds 1.85 s and 1.65 p electrons, of which the p orbital along the axis of Vzz holds 0.58 electrons, and the two across it 0.53 each on average. These counts move charge from anions to cations, so they compare only between sites with like neighbours, and to about 0.03 electron. In our tests an imbalance of under 0.2 electron followed the gradient poorly. In a few test crystals an s electron was worth about +3.6 mm/s of shift, and a p electron −0.4.", "The remaining notes are on the crystal's structure and ground state.", "In r²SCAN+rVV10, a gap as narrow as this crystal's is often half the real one, or less."]}, "run_times": {"this_property": ["r²SCAN+rVV10 single point with electric field gradients (9 atoms, 144 k-points): 17 s on 4 vCPUs (AMD EPYC).", "r²SCAN+rVV10 single point (9 atoms, 144 k-points): 24 s on 4 vCPUs (AMD EPYC).", "Together these used 2.7 vCPU-minutes."]}}